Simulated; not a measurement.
{"formula": "W3Mo3B4", "space_group": "Amm2", "property": "optical response and colour of a metal", "method": {"name": "r²SCAN", "program": "dft", "known_error": "In our tests on 21 metals, its reflectance near 633 nm missed the measured one by 4 percentage points in the median, but by 19 to 28 in copper, TiN and AuAl₂, and in an earlier test by 38 in VN."}, "notes": ["The spectrum is that of independent particles, without local fields or spin–orbit coupling. The free electrons' damping isn't calculated, but taken as 0.1 eV. The transitions between bands are smeared by 0.1 eV, and their lifetimes, which would smooth peaks and dips, are left out.", "A reflectance is a flat surface's at normal incidence, and the colour is that of its mirror reflection in daylight. They and ε are means over polarisations. The film is free-standing and has that mean ε, and the sunlight is AM1.5G. The sphere is far smaller than the wavelength, and a value for a range is a mean over photon energy.", "The lowest plasmon is taken as the first energy at which ε₁ rises through zero with an ε₂ under 2, or under 5 if that zero is sharp."], "values": {"unscreened_plasma_energy_of_free_electrons_eV": 5.87, "least_unscreened_plasma_energy_over_polarisations_eV": 5.33, "polarisation_of_plasmon_and_onset": "along c", "lowest_plasmon_eV": null, "interband_onset_eV": null, "reflectance_percent": {"450 nm": 50, "550 nm": 61, "633 nm": 66, "650 nm": 67}, "permittivity_at_633_nm": {"ε1": -11, "ε2": 23}, "interband_ε2": {"0.5 eV": 116, "0.75 eV": 74, "1 eV": 42, "1.25 eV": 40, "1.5 eV": 41, "2 eV": 22, "3 eV": 14, "5 eV": 14}, "plasmonic_quality_−ε1/ε2_at_633_nm": 0.48, "colour_CIELAB": {"L*": 82, "a*": 1, "b*": 10, "C*": 10}, "sunlight_absorbed_by_an_opaque_piece_percent": 33, "daylight_through_a_10_nm_film_percent": 22, "width_of_hyperbolic_range_eV": 0.0, "absorption_of_a_small_sphere_in_water_um2_per_um3": {"400 to 700 nm": 15, "700 to 1350 nm": 3.3}, "mean_interband_ε2_from_800_to_2500_nm": 58}, "structure": {"cell": {"a": 3.15, "b": 8.524, "c": 8.515}, "sites": [["W", "2a", 0, 0, 0], ["W", "4e", 0.5, 0.2496, 0.4223], ["Mo", "2a", 0, 0, 0.3429], ["Mo", "4d", 0, 0.171, 0.6726], ["B", "2b", 0.5, 0, 0.5582], ["B", "2b", 0.5, 0, 0.7881], ["B", "4e", 0.5, 0.1145, 0.1715]], "relaxed_in": "r²SCAN", "starting_structure": "a calculated one from the Alexandria database"}, "ground_state": {"method": "r²SCAN", "program": "dft", "energy_above_hull_meV_per_atom": 51, "magnetic_order": "none"}, "notes_on_the_results": {"notes": ["The free electrons' plasma energy is 5.87 eV (5.3 along a, 6.1 along b and 6.1 along c). The plasmon is given for light polarised along c, where the crystal conducts best. That polarisation's ε₁ first rises through zero at 2.68 eV, but with an ε₂ of 15 that is too damped to count as a plasmon. That polarisation has no plasmon up to 24 eV.", "For light polarised along c, the ε₂ of the transitions between bands is already over 1 at 0.3 eV, the lowest energy that is looked at, so no onset is given.", "At 633 nm, depending on the polarisation, it reflects 70% along a, 64% along b and 65% along c, a contrast of 6 points.", "The absorption of a small sphere of it in water has no strong, clear peak between 0.5 and 5 eV, but rises to 36 μm² per μm³ by 5 eV. The sphere's plasmon needs ε₁ near −3.5 and a small ε₂.", "From 3.94 eV to 5.18 eV, ε₁ is negative for one polarisation and positive for another, and that is the widest of several such stretches. But to count as hyperbolic it has to be larger in size than ε₂ in both, and no such range is 0.05 eV wide. Within that stretch it comes nearest at 4.60 eV, where ε is 4.6 + 17i along a, −0.75 + 14i along b and −1.1 + 13i along c."]}, "run_times": {"this_property": ["r²SCAN single point with independent-particle optics (10 atoms, 512 k-points, 118 bands, k·p interpolation between the k-points): 2.1 min on 4 vCPUs (AMD EPYC)."]}}